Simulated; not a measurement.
{"formula": "C2H12O4S", "space_group": "P2_1/c", "property": "band gap", "method": {"name": "HSE06, without phonons or spin–orbit coupling, but for the values that name the coupling", "program": "dft", "known_error": "In our tests on crystals of molecules or rare-gas atoms, HSE06's gap was 2 to 4.6 eV narrower than our G₀W₀'s and 3.8 narrower than one measured band gap, though 0.3 above one edge of absorption."}, "notes": ["HSE06's band edges were sought on its k-mesh, at points where the ground state's bands lie at or near their edges, and where its own levels pointed to a narrower gap. So a place that symmetry doesn't fix is usually taken from those bands, and is only rough.", "Coordinates of k are in the reciprocal axes of the conventional cell."], "values": {"band_gap_eV": 6.38, "gap_type": "indirect", "valence_top_at": "Γ", "conduction_bottom_at": "near k = (0.46, 0.4, 0)", "least_direct_gap_eV": 6.45, "least_direct_gap_at": "near k = (0.33, 0.33, 0)", "band_gap_with_spin_orbit_eV": 6.38}, "structure": {"cell": {"a": 9.753, "b": 6.903, "c": 9.69, "beta": 99.69}, "sites": [["C", "4e", 0.2162, 0.1176, 0.1237], ["C", "4e", 0.2507, 0.0272, 0.5165], ["H", "4e", 0.0684, 0.6687, 0.2354], ["H", "4e", 0.1124, 0.4956, 0.3386], ["H", "4e", 0.1455, 0.4999, 0.6388], ["H", "4e", 0.203, 0.6, 0.9613], ["H", "4e", 0.2707, 0.1717, 0.2238], ["H", "4e", 0.2902, 0.0715, 0.0574], ["H", "4e", 0.3029, 0.5136, 0.1209], ["H", "4e", 0.3082, 0.6779, 0.329], ["H", "4e", 0.3226, 0.0987, 0.458], ["H", "4e", 0.4446, 0.7407, 0.2681], ["H", "4e", 0.4572, 0.0522, 0.861], ["H", "4e", 0.4768, 0.7104, 0.5337], ["O", "4e", 0.0595, 0.2306, 0.8903], ["O", "4e", 0.1389, 0.6265, 0.314], ["O", "4e", 0.4107, 0.688, 0.3511], ["O", "4e", 0.4799, 0.1915, 0.8685], ["S", "4e", 0.1129, 0.1901, 0.5365]], "relaxed_in": "r²SCAN+rVV10", "starting_structure": "a measured one, of the deuterated compound, from the Crystallography Open Database"}, "ground_state": {"method": "r²SCAN+rVV10", "program": "dft", "energy_above_hull_meV_per_atom": 80, "band_gap_eV": 5.23, "magnetic_order": "none"}, "notes_on_the_results": {"notes": ["Spin–orbit coupling doesn't change the gap in r²SCAN on this structure, and so is taken not to change HSE06's.", "The remaining notes are on the crystal's structure and ground state.", "Its volume ends 9% smaller than in the measured structure from which it began. The calculation leaves out thermal and zero-point expansion."]}, "run_times": {"this_property": ["HSE06 single point with band energies (76 atoms, 12 k-points, bands at 8 k-points): 42 s on 16 vCPUs (AMD EPYC).", "r²SCAN single point, 2 runs (76 atoms): 7 s (18 k-points) and 13 s (60 k-points) on 16 vCPUs (AMD EPYC).", "r²SCAN single point with band energies, 3 runs (76 atoms, 18 k-points): from 11 s (bands at 21 k-points) to 17 s (bands at 69 k-points) on 16 vCPUs (AMD EPYC), summing to 40 s.", "r²SCAN+SOC single point with band energies (76 atoms, 18 k-points, with a search for the band edges over many further k-points): 25 s on 16 vCPUs (AMD EPYC).", "Together these used 34 vCPU-minutes.", "Of these, the runs added for a study of the band edges with spin–orbit coupling (methods run: r²SCAN, r²SCAN+SOC) used 23 vCPU-minutes.", "A calculation may also rest on runs that weren't added for it."]}}